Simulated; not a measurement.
{"formula": "BaAu2GeSe4", "space_group": "I222", "property": "surface energy and band edges", "of": {"face": "(0 1 1)", "terminations": ["half a plane of Ba, with Se at 0.90 Å beneath it as cut", "half a plane of Ba, with Se at 0.90 Å beneath it as cut"]}, "method": {"name": "r²SCAN+rVV10 on a slab, with HSE06 for the band edges that are marked so", "program": "dft", "known_error": "In our tests on ten faces, ionisation energies were on average 0.4 eV off in HSE06 and 0.8 in r²SCAN, and up to 1.1 and 1.7 too low (MgO), and seven faces' affinities 0.3 and 0.4 eV off on average, and up to 0.9 and 1.2; the surface energy is untested."}, "notes": ["The cut leaves half of one plane on each side, and a face that ends in a whole plane can have very different values.", "The slab's two sides end in the same planes, but their atoms may lie differently, so its energy and stress are their means, and any pair of numbers has one for each.", "The slab is bare and stoichiometric. A learned potential (PET-OMat) chose its cut and starting positions, from which r²SCAN+rVV10 relaxed it, with its middle held. A reconstruction may have been missed.", "The values leave out spin–orbit coupling."], "caution": "Some of these results are doubtful; see the notes after them.", "structure": {"cell": {"a": 6.685, "b": 7.936, "c": 8.295}, "sites": [["Ba", "2a", 0, 0, 0], ["Au", "4j", 0, 0.5, 0.1761], ["Ge", "2c", 0, 0, 0.5], ["Se", "8k", 0.2, 0.1769, 0.6668]], "relaxed_in": "r²SCAN+rVV10", "starting_structure": "a calculated one, made by putting other elements into a structure from the Materials Project or the Crystallography Open Database and relaxing it with the learned potential PET-OMat", "slab": {"atoms": 64, "thickness_A": 22.9, "surface_cell": {"a": 6.64, "b": 11.55, "gamma": 89.6}}}, "values": {"mean_surface_energy_J_per_m2": 0.47, "ionisation_energy_eV": [3.68, 3.67], "electron_affinity_eV": [3.06, 3.06], "ionisation_energy_hse06_eV": [3.82, 3.82], "electron_affinity_hse06_eV": [2.78, 2.77], "mean_tensile_surface_stress_averaged_over_directions_N_per_m": 0.3, "outer_atoms_move_out_from_slab_middle_A": [{"Ba": -0.77}, {"Ba": -0.73}]}, "ground_state": {"method": "r²SCAN+rVV10", "program": "dft", "energy_above_hull_meV_per_atom": 12, "magnetic_order": "none"}, "notes_on_the_results": {"notes": ["The surface stress isn't converged with thickness: a thinner slab gives 0.1 N/m.", "The cut breaks 10.4 Ba–Se (3.38 to 3.54 Å) bonds per nm², besides 5.2 Au–Se (3.17 Å) contacts, for the two new faces together.", "The remaining notes are on the crystal's structure and ground state.", "At its size, the gap in r²SCAN+rVV10 is typically 20 to 40% too narrow, by our tests, and can be under half the real one."]}, "run_times": {"this_property": ["The learned potential PET-OMat, first guess at the structure, which DFT may not use (8 atoms): 10 s on 4 vCPUs (AMD EPYC).", "The learned potential PET-OMat, screening and relaxations of candidate slabs, 3 runs (at most 128 atoms): from 56 s (1 face) to 6.2 min (12 faces) on 16 vCPUs, summing to 8.8 min.", "r²SCAN+rVV10 relaxation in a fixed cell, 6 runs (cell with vacuum): from 29 s (24 atoms, 12 k-points, 5 steps) to 2.9 min (64 atoms, 8 k-points, 8 steps) on 16 vCPUs (AMD EPYC), summing to 6.6 min.", "r²SCAN+rVV10 single point, 9 runs: from 21 s (24 atoms, 20 k-points, cell with vacuum) to 2.3 min (64 atoms, 15 k-points, cell with vacuum) on 16 vCPUs, summing to 8.4 min.", "r²SCAN+rVV10 single point, 4 runs: from 29 s (24 atoms, 6 k-points, cell with vacuum) to 45 s (8 atoms, 180 k-points) on 4 vCPUs (AMD EPYC), summing to 2.4 min.", "r²SCAN+rVV10 single point with band energies, 3 runs (cell with vacuum): from 59 s (40 atoms, 20 k-points, bands at 16 k-points) to 4.1 min (64 atoms, 15 k-points, bands at 17 k-points) on 16 vCPUs (AMD EPYC), summing to 6.3 min.", "r²SCAN+rVV10 single point with band energies, 2 runs (8 atoms, bands at 1 k-point): 11 s (4×4×4 k-mesh) and 14 s (108 k-points) on 4 vCPUs (AMD EPYC).", "HSE06 single point with band energies (8 atoms, 4×4×4 k-mesh, bands at 1 k-point): 37 s on 16 vCPUs (AMD EPYC).", "HSE06 single point, 3 runs (cell with vacuum): from 58 s (24 atoms, 9 k-points) to 6.9 min (48 atoms, 6 k-points) on 16 vCPUs (AMD EPYC), summing to 9.3 min.", "Together these used 11 vCPU-hours.", "These runs were for 3 cuts of its faces together."]}}